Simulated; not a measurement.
{"formula": "ZrNb3Mn8", "space_group": "Cm", "property": "altermagnetism and spin splitting", "method": {"name": "r²SCAN", "program": "dft", "known_error": "Its classing of a given order agreed with a second analysis for all 137 antiferromagnets in our tests, so it is as sure as the calculated order and structure."}, "notes": ["The remaining notes are on the crystal's structure and ground state.", "r²SCAN can give a metal moments that are too large, or that the real one lacks, and can choose the wrong order.", "r²SCAN's large moments on Mn made several metals' volumes over 5% too large in our tests."], "structure": {"cell": {"a": 8.76, "b": 5.132, "c": 8.561, "beta": 109.02}, "sites": [["Zr", "2a", 0, 0, 0], ["Nb", "2a", 0.1295, 0, 0.38], ["Nb", "2a", 0.5047, 0, 0.4866], ["Nb", "2a", 0.6368, 0, 0.8519], ["Mn", "2a", 0.0714, 0, 0.684], ["Mn", "2a", 0.3196, 0, 0.9311], ["Mn", "2a", 0.5652, 0, 0.1805], ["Mn", "2a", 0.8181, 0, 0.4321], ["Mn", "4b", 0.3097, 0.2494, 0.1845], ["Mn", "4b", 0.324, 0.2486, 0.678]], "relaxed_in": "r²SCAN", "starting_structure": "a calculated one from the Alexandria database"}, "values": {"is_altermagnet": false, "largest_spin_moment_within_a_sphere_μB": 3.16}, "ground_state": {"method": "r²SCAN", "program": "dft", "energy_above_hull_meV_per_atom": 28, "magnetic_order": "antiferromagnetic"}, "notes_on_the_results": {"notes": ["In the calculated order, spins are opposed in all of the Mn4–Mn6 pairs at 2.46 Å and in all of the Mn4–Mn5 pairs at 2.46 Å. An element's sites are numbered as they come in the structure. The real crystal's pattern can be another.", "It isn't an altermagnet, since a translation takes one spin's atoms to the other's, which makes the two spins' bands the same at every k-point. None of the orders that were searched is one.", "The remaining notes are on the crystal's structure and ground state.", "The crystal's relaxation began in space group R3m with 12 atoms in the primitive cell, and didn't keep that symmetry."]}}